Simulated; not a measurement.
{"formula": "Tl2ThCl6", "space_group": "P2_1/c", "property": "band gap", "method": {"name": "HSE06, without phonons or spin–orbit coupling, but for the values that name the coupling", "program": "dft", "known_error": "In our tests on ten halides of Tl or Pb, HSE06 without spin–orbit coupling missed the measured gap by 0.3 eV on average, either way."}, "notes": ["The change that spin–orbit coupling makes to the gap is from HSE06 made self-consistent with it.", "In our tests on five halides of Tl or Pb, HSE06's gap with the coupling was 0.4 to 1.0 eV narrower than the measured one.", "Coordinates of k are in the reciprocal axes of the conventional cell."], "caution": "The crystal's structure or ground state is in some doubt; see the notes after the results.", "values": {"band_gap_eV": 5.2, "gap_type": "indirect", "valence_top_at": "Γ", "conduction_bottom_at": "zone-boundary point k = (0.5, 0, 0)", "least_direct_gap_eV": 5.27, "least_direct_gap_at": "Γ", "band_gap_with_spin_orbit_eV": 4.9, "least_direct_gap_with_spin_orbit_eV": 4.96}, "structure": {"cell": {"a": 7.109, "b": 7.843, "c": 12.179, "beta": 123.72}, "sites": [["Tl", "4e", 0.2751, 0.0802, 0.7476], ["Th", "2a", 0, 0, 0], ["Cl", "4e", 0.1657, 0.0204, 0.2581], ["Cl", "4e", 0.2287, 0.7079, 0.0436], ["Cl", "4e", 0.3554, 0.1823, 0.0419]], "relaxed_in": "r²SCAN+rVV10", "starting_structure": "a calculated one from the Alexandria database"}, "ground_state": {"method": "r²SCAN+rVV10", "program": "dft", "energy_above_hull_meV_per_atom": 60, "band_gap_eV": 4.45, "band_gap_with_spin_orbit_eV": 4.25, "magnetic_order": "none"}, "notes_on_the_results": {"notes": ["The remaining notes are on the crystal's structure and ground state.", "The crystal's relaxation moved far from the starting structure.", "The crystal lies 60 meV per atom above another structure of this formula, one built by analogy with a form of In₂ThBr₆, in space group C2/c."]}, "run_times": {"this_property": ["HSE06 single point with band energies, 2 runs (18 atoms): 11 s (8 k-points, bands at 2 k-points) and 33 s (12 k-points, bands at 7 k-points) on 16 vCPUs.", "HSE06+SOC single point with band energies (18 atoms, 8 k-points, bands at 2 k-points): 76 s on 32 vCPUs (AMD EPYC).", "Together these used 52 vCPU-minutes."]}}